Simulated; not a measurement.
{"formula": "Sc2HfRh5B2", "space_group": "P4/mbm", "property": "Bader charges", "method": {"name": "r²SCAN, with Bader's analysis of the density", "program": "our DFT code", "known_error": "In our tests on over 100 crystals, our DFT code's and VASP's mean charges of an element differed by 0.01 e in the median, and by about 0.3 e at most, in perchlorates, where our DFT code's match a calculation with all the electrons."}, "notes": ["Sites are numbered by element in the order of the structure's list, and are given only where an element's atoms differ by 0.05 e or more.", "A Bader charge is not an oxidation state: in a salt it's usually smaller, and in an alloy it also counts how the atoms share the space.", "Our own script averages the atoms' charges, and gives any maximum of the density on a bond between two like atoms of a non-metal or metalloid to those atoms.", "Electrons between the atoms, as in an electride, count as an atom's unless the density has a maximum there.", "The values leave out spin–orbit coupling."], "structure": {"cell": {"a": 9.398, "c": 3.159}, "sites": [["Sc", "4g", 0.1739, 0.6739, 0], ["Hf", "2a", 0, 0, 0], ["Rh", "2c", 0, 0.5, 0.5], ["Rh", "8j", 0.0718, 0.2227, 0.5], ["B", "4g", 0.379, 0.879, 0]], "relaxed_in": "r²SCAN", "starting_structure": "a calculated one from the Alexandria database"}, "values": {"mean_charges_e": {"Sc": 1.67, "Hf": 1.61, "Rh": -0.93, "B": -0.14}, "charges_of_unlike_sites_e": {"Rh1": -0.61, "Rh2": -1.01}, "mean_basin_volumes_Å3": {"Sc": 10.1, "Hf": 12.6, "Rh": 18.2, "B": 7.9}}, "ground_state": {"method": "r²SCAN", "program": "our DFT code", "energy_above_hull_meV_per_atom": 16, "magnetic_order": "none"}, "run_times": {"this_property": ["Our DFT code, r²SCAN single point with Bader charges (20 atoms, 324 k-points): 15 s on 16 vCPUs (AMD EPYC)."]}}